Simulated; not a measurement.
{"formula": "Rb3MnH5", "space_group": "I4/mcm", "property": "magnetic ordering temperature, exchange couplings and magnons", "method": {"name": "r²SCAN fit to collinear orders' energies, with a classical Monte Carlo", "program": "The DFT code and UppASD 6.0.2", "known_error": "On insulators in our tests, it came within a quarter of the measured ordering temperature for 8 of 17, and was mostly too high."}, "notes": ["The couplings are from the energies of collinear orders, with the relaxed crystal held. 11 runs were made, in cells of up to 36 atoms. The k-meshes have 15 to 27 points.", "The magnons are from linear spin-wave theory without anisotropy.", "The Curie–Weiss temperature is much rougher than an ordering temperature, and can have the wrong sign where couplings compete.", "A coupling's neighbours are the number of such pairs that an atom of its first site has, on average.", "With the same couplings, quantum spins S would have mean-field and Curie–Weiss temperatures (S + 1)/S times as large as these classical ones.", "For Cr, Mn, Fe and Ni, r²SCAN's couplings are about 1.2 to 2.2 times too strong (judging by Alaei et al., arXiv:2504.15764). Classical spins order too low, which partly hides that in the temperature.", "The remaining notes are on the crystal's structure and ground state.", "r²SCAN can choose the wrong magnetic order, or give one to a crystal that really has none."], "caution": "Some of these results are doubtful; see the notes after them.", "values": {"neel_temperature_K": 19, "mean_field_temperature_K": 42, "curie_weiss_temperature_K": -59, "model_keeps_the_order": true, "magnon_bandwidth_meV": 4.3, "fastest_magnon_speed_km_per_s": 2.5, "slowest_magnon_speed_km_per_s": 0.25, "mean_spins_with_what_they_induce_μB": {"Mn": 5.0}, "chief_couplings": [{"pair": "Mn–Mn", "distance_Å": 5.59, "neighbours": 4, "spins": "opposed", "J_meV": -2.95}, {"pair": "Mn–Mn", "distance_Å": 6.02, "neighbours": 2, "spins": "opposed", "J_meV": -0.64}, {"pair": "Mn–Mn", "distance_Å": 7.91, "neighbours": 4, "spins": "parallel", "J_meV": -0.26}, {"pair": "Mn–Mn", "distance_Å": 8.22, "neighbours": 8, "spins": "parallel", "J_meV": -0.16}]}, "structure": {"cell": {"a": 7.91, "c": 12.045}, "sites": [["Rb", "4a", 0, 0, 0.25], ["Rb", "8h", 0.1814, 0.6814, 0], ["Mn", "4b", 0, 0.5, 0.25], ["H", "4c", 0, 0, 0], ["H", "16l", 0.125, 0.625, 0.3393]], "relaxed_in": "r²SCAN", "starting_structure": "a calculated one from the Materials Project"}, "ground_state": {"method": "r²SCAN", "program": "dft", "energy_above_hull_meV_per_atom": 0, "magnetic_order": "antiferromagnetic"}, "notes_on_the_results": {"notes": ["They are fitted to E = −Σ J e·e over pairs of unit vectors, so a positive J favours parallel spins. There are 4 couplings, out to 8.2 Å, which take in those of longer bonds. The fit misses the energies by 0.09 meV per spin, where those energies span 13 meV per spin.", "All of one atom's couplings add up to: Mn +10.8 meV. In such a sum each counts as positive where it favours this order. In the model, parallel spins lie 13 meV per spin above this order, with the structure held.", "In the model this order is stable against every small turn, so no spiral, canting or other order lies lower.", "In one direction its order has next to no stiffness, since its layers or chains are hardly coupled or since couplings cancel, and a lone layer or chain of such spins never quite orders. So the Monte Carlo's figure is only an estimate: the temperature at which the order spreads across the finite sample that was simulated, or across one of its layers. Whether and where the real crystal orders would depend on its anisotropy and on quantum fluctuations, which are left out.", "The remaining notes are on the crystal's structure and ground state.", "Without a U, the gap in r²SCAN of a compound with moments on an open d shell can be several times too narrow."]}, "run_times": {"this_property": ["r²SCAN single point, 6 runs (spin-polarised): from 9 s (18 atoms, 3×3×3 k-mesh) to 46 s (36 atoms, 18 k-points) on 4 vCPUs (AMD EPYC), summing to 2.3 min.", "r²SCAN single point, 5 runs (36 atoms, spin-polarised): from 9 s (16 k-points) to 12 s (15 k-points) on 16 vCPUs (AMD EPYC), summing to 52 s.", "UppASD, classical Heisenberg Monte Carlo temperature scan with the model's ground state and spin waves (2 spins and 18 couplings per cell, supercells of some thousands of spins): 21 s on 16 vCPUs (Intel Xeon).", "Together these used 29 vCPU-minutes."]}}